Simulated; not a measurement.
{"formula": "K6O2S", "space_group": "C2/m", "property": "band gap", "method": {"name": "HSE06, without phonons or spin–orbit coupling, but for the values that name the coupling", "program": "dft", "known_error": "In our tests on 150 semiconductors to which it gave 1 to 4 eV, HSE06 missed the measured gap by 0.3 eV on average, and was up to about 1 eV too narrow in ionic ones."}, "notes": ["Coordinates of k are in the reciprocal axes of the conventional cell."], "structure": {"cell": {"a": 13.342, "b": 5.09, "c": 9.389, "beta": 119.94}, "sites": [["K", "4i", 0.0153, 0, 0.676], ["K", "4i", 0.2608, 0, 0.3954], ["K", "4i", 0.3418, 0, 0.8956], ["O", "4i", 0.1773, 0, 0.6031], ["S", "2a", 0, 0, 0]], "relaxed_in": "r²SCAN+rVV10", "starting_structure": "a calculated one from the Alexandria database"}, "values": {"band_gap_eV": 1.79, "gap_type": "direct", "valence_top_at": "Γ", "conduction_bottom_at": "Γ", "least_direct_gap_eV": 1.79, "band_gap_with_spin_orbit_eV": 1.79}, "ground_state": {"method": "r²SCAN+rVV10", "program": "dft", "energy_above_hull_meV_per_atom": 77, "band_gap_eV": 0.9, "magnetic_order": "none"}, "notes_on_the_results": {"notes": ["The valence bands are as high at the zone-boundary point k = (1, 0, 0), to within 0.01 eV.", "Spin–orbit coupling doesn't change the gap in r²SCAN on this structure, and so is taken not to change HSE06's."]}, "run_times": {"this_property": ["HSE06 single point with band energies (9 atoms, 72 k-points, bands at 4 k-points): 19 s on 16 vCPUs (Intel Xeon).", "r²SCAN single point, 2 runs (9 atoms): 11 s (36 k-points) and 19 s (160 k-points) on 4 vCPUs (Intel Xeon).", "r²SCAN single point with band energies, 2 runs (9 atoms, 36 k-points): 8 s (bands at 11 k-points) and 18 s (bands at 77 k-points) on 4 vCPUs (Intel Xeon).", "r²SCAN+SOC single point with band energies (9 atoms, 36 k-points, with a search for the band edges over many further k-points): 14 s on 16 vCPUs (Intel Xeon).", "Together these used 13 vCPU-minutes.", "Of these, the runs added for a study of the band edges with spin–orbit coupling (methods run: r²SCAN, r²SCAN+SOC) used 7.5 vCPU-minutes.", "A calculation may also rest on runs that weren't added for it."]}}